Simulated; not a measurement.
{"formula": "Ag2InGaTe4", "space_group": "I-42m", "property": "spin–orbit splittings at the band edges", "method": {"name": "r²SCAN with spin–orbit coupling", "program": "dft", "known_error": "In our tests on 11 semiconductors with no atom heavier than tellurium, r²SCAN's split-off energies were typically 5% under the measured ones (in Carrier and Wei, arXiv:cond-mat/0403409), while its gaps are usually too narrow, and its spin splittings have had only one test against measurement (Sakano et al., arXiv:1205.3005)."}, "notes": ["The bands, and so the gap, were made self-consistent with spin–orbit coupling, with no atom moved.", "The remaining notes are on the crystal's structure and ground state.", "r²SCAN+rVV10 puts Cu's and Ag's filled d levels too high, so such a compound's gap is typically 0.6 to 1.1 eV too narrow, and can close.", "With spin–orbit coupling a gap in r²SCAN+rVV10 is usually too narrow, so it needn't be nearer the real one than the gap without."], "structure": {"cell": {"a": 6.248, "c": 13.008}, "sites": [["Ag", "4d", 0, 0.5, 0.25], ["In", "2a", 0, 0, 0], ["Ga", "2b", 0, 0, 0.5], ["Te", "8i", 0.2372, 0.2372, 0.3763]], "relaxed_in": "r²SCAN+rVV10", "starting_structure": "a calculated one from the Alexandria database"}, "values": {"r²SCAN_gap_without_the_coupling_eV": 0.23, "r²SCAN_gap_with_the_coupling_eV": 0.0}, "measured": ["Measured on AgGa0.5In0.5Te2 (alloy, I-42d): band gap 1.14 eV (film, optical absorption).", "Measured on AgGa0.5In0.5Te2 (alloy, I-42d): band gap 1.16 eV (film, 295 K, optical absorption edge)."], "ground_state": {"method": "r²SCAN+rVV10", "program": "dft", "energy_above_hull_meV_per_atom": 18, "magnetic_order": "none"}, "notes_on_the_results": {"notes": ["With the coupling any gap is under 0.05 eV in this functional, so there are no band edges to tell of.", "HSE06 with the coupling keeps a gap, of 0.40 eV.", "The remaining notes are on the crystal's structure and ground state.", "Another structure of this formula, one from the Materials Project in space group I-4, lies 17 meV per atom below the crystal."]}, "run_times": {"this_property": ["r²SCAN single point, 2 runs (8 atoms): 9 s (36 k-points) and 17 s (147 k-points) on 4 vCPUs (Intel Xeon).", "r²SCAN single point with band energies, 4 runs (8 atoms, 5×5×5 k-mesh): from 24 s (bands at 14 k-points) to 48 s (bands at 61 k-points) on 4 vCPUs (Intel Xeon), summing to 2.2 min.", "r²SCAN+SOC single point with band energies (8 atoms, 75 k-points, with a search for the band edges): 3.7 min on 16 vCPUs (AMD EPYC).", "Together these used 69 vCPU-minutes."]}}